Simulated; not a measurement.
{"formula": "Ba3Rh7Zn2", "space_group": "R-3m", "property": "orbital make-up of the electronic states", "method": {"name": "r²SCAN, with Löwdin's projections of the states", "program": "our DFT code", "known_error": "In our tests on 61 crystals, our DFT code and VASP agreed within 0.05 eV on a centre and 1 point on a share nine times in ten, but another choice of orbitals often changes a share by 10 to 60% of itself, and typically moves a centre by 0.1 eV, or by 0.3 for an early metal's d and 0.7 for a metal's p."}, "notes": ["Our DFT code projects the states on free atoms' orbitals, made orthogonal by Löwdin's method, and our own script averages over energy, so counts and shares are approximate.", "A shell's centre is the mean energy of the middle 80% of its filled states, over all its element's atoms, and its marks are the means around their 10% and 90% points. Its count includes its share of the bonds, so a formally empty shell has one too.", "In our tests against measurement (in arXiv:1505.05245 and arXiv:2007.11150), r²SCAN put the d states of Zn and Cd 1.6 to 3.2 eV too high.", "Energies are from the Fermi level, and states are counted down to −12 eV, or −17 for Ba 5p and Zn 3d. A shell may have gaps between its marks, so its centre is a mean and needn't be a level. Weight in a distant band can pull a mark far out, and the centre too.", "Densities of states are of both spins, and are converged to about 5%, except beside narrow peaks and in dips. Those at the Fermi level are averaged over about 0.1 eV, so beside a steep edge they take in its tail.", "The rest of the states lies in shells that aren't named, such as most elements' outer s, or in no orbital, as between the atoms. Most metals' empty p shells aren't projected on, so their neighbours' counts and shares take in part of that weight.", "The empty d shell of Ba is projected on for the shares, and not for the counts.", "The d shell of Ba is wide enough to take in part of the neighbours' states, so its weight at the Fermi level can be too high.", "These states are calculated without spin–orbit coupling, which would split Ba 5p."], "values": {"filled_shells": {"Ba 5p": {"electrons_per_atom": 5.9, "centre_eV": -12.77, "lower_mark_eV": -13.5, "upper_mark_eV": -11.1}, "Rh 4d": {"electrons_per_atom": 8.6, "centre_eV": -1.74, "lower_mark_eV": -3.4, "upper_mark_eV": -0.4}, "Zn 3d": {"electrons_per_atom": 10.0, "centre_eV": -6.84, "lower_mark_eV": -6.9, "upper_mark_eV": -6.5}}, "states_at_the_fermi_level_per_eV_per_atom": 0.81, "mean_states_per_eV_per_atom_in_ranges_from_the_fermi_level": {"−1.5 to 0 eV": 1.66, "−0.3 to 0 eV": 1.19, "0 to 0.3 eV": 0.56, "0 to 1.5 eV": 0.44}, "shares_at_the_fermi_level_percent": {"Rh 4d": 85, "Ba 5d": 5, "the rest": 9}, "states_at_the_fermi_level_per_eV_per_atom_of_its_element": {"Ba 5d": 0.17, "Rh 4d": 1.18, "Zn 3d": 0.024}}, "structure": {"cell": {"a": 5.589, "c": 25.333}, "sites": [["Ba", "3a", 0, 0, 0], ["Ba", "6c", 0, 0, 0.1394], ["Rh", "3b", 0, 0, 0.5], ["Rh", "18h", 0.1652, 0.8348, 0.253], ["Zn", "6c", 0, 0, 0.3348]], "relaxed_in": "r²SCAN", "starting_structure": "a calculated one from the Alexandria database"}, "ground_state": {"method": "r²SCAN", "program": "our DFT code", "energy_above_hull_meV_per_atom": 23, "magnetic_order": "none"}, "notes_on_the_results": {"notes": ["Within 1.5 eV of the Fermi level the density of states, per eV and atom and averaged over about 0.1 eV, is highest (2.68) at −0.50 eV. It stays above half of that from −2.78 to −0.23 eV, which reaches beyond those 1.5 eV. Within 1.5 eV of the Fermi level it is lowest (0.36) at +0.35 eV."]}, "run_times": {"this_property": ["Our DFT code, r²SCAN single point with density of states, 2 runs (12 atoms, 8×8×8 k-mesh, 14×14×14 k-mesh for the density of states): 66 to 89 s each on 16 vCPUs (Intel Xeon).", "Of these, the runs added for the analysis of the shells (methods run: r²SCAN) used 18 vCPU-minutes.", "Of these, the runs added for the analysis of the Fermi level (methods run: r²SCAN) used 24 vCPU-minutes.", "A calculation may also rest on runs that weren't added for it."]}}